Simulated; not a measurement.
{"formula": "Na3UF8", "space_group": "I4/mmm", "property": "band gap", "method": {"name": "HSE06, without phonons or spin–orbit coupling", "program": "dft", "known_error": "We have no test on such magnets, and in our tests on four magnetic dioxides of actinides HSE06 missed the measured gap by 0.3 eV on average."}, "notes": ["Spin–orbit coupling, which is left out, splits a partly filled f shell, and may change this gap markedly.", "Coordinates of k are in the reciprocal axes of the conventional cell.", "The remaining notes are on the crystal's structure and ground state.", "The ground state's moments on uranium are the spins alone, without the orbital moments that spin–orbit coupling brings. The real moments on uranium, and their order, may be quite different, or they may vanish.", "r²SCAN+U can choose the wrong magnetic order, or give one to a crystal that really has none."], "caution": "The crystal's structure or ground state is in some doubt; see the notes after the results.", "structure": {"cell": {"a": 5.405, "c": 10.796}, "sites": [["Na", "2a", 0, 0, 0], ["Na", "4d", 0, 0.5, 0.25], ["U", "2b", 0, 0, 0.5], ["F", "16m", 0.2343, 0.2343, 0.3825]], "relaxed_in": "r²SCAN+U (U = 1 eV on uranium)", "starting_structure": "a calculated one from the Materials Project"}, "values": {"band_gap_eV": 3.35, "gap_type": "direct", "valence_top_at": "zone-boundary point k = (0.5, 0, 0.5)", "conduction_bottom_at": "zone-boundary point k = (0.5, 0, 0.5)", "least_direct_gap_eV": 3.35, "band_gap_with_spin_orbit_eV": null, "sizes_of_the_largest_moments_within_atomic_spheres_μB": {"U": 0.87}}, "ground_state": {"method": "r²SCAN+U", "program": "dft", "energy_above_hull_meV_per_atom": 0, "band_gap_eV": 1.65, "band_gap_with_spin_orbit_eV": 1.39, "magnetic_order": "ferromagnetic", "kind_of_order_is_decided_in_this_method": false}, "notes_on_the_results": {"notes": ["Both edges belong to the majority spin.", "The conduction bands are as low at Γ, to within 0.01 eV.", "HSE06 with spin–orbit coupling isn't set up here for magnets. The change that the coupling makes in r²SCAN+U would leave a gap of 3.09 eV, but what it does to this partly filled shell there needn't hold in HSE06.", "The remaining notes are on the crystal's structure and ground state.", "The magnetic order is undecided, since the lowest states are too close to rank with confidence.", "The gap depends on the order: in r²SCAN+U and on the same k-points, another state, with opposed spins and no net moment, has a gap that is 0.09 eV wider."]}, "run_times": {"this_property": ["HSE06 single point with band energies, 2 runs (12 atoms, 48 k-points, bands at 6 k-points, spin-polarised): 99 s to 1.8 min each on 16 vCPUs (AMD EPYC).", "PBEsol+U single point, 2 runs (12 atoms, 16 k-points, spin-polarised): 3 s each on 4 vCPUs (AMD EPYC).", "PBEsol+U search for the lowest filling of the orbitals (12 atoms, 16 k-points, spin-polarised, light settings): 24 s on 4 vCPUs (AMD EPYC).", "Together these used 57 vCPU-minutes."]}}